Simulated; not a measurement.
{"formula": "SrCoIrP2", "space_group": "I-4m2", "property": "optical response and colour of a metal", "method": {"name": "r²SCAN", "program": "dft", "known_error": "In our tests on 21 metals, its reflectance near 633 nm missed the measured one by 4 percentage points in the median, but by 19 to 28 in copper, TiN and AuAl₂, and in an earlier test by 38 in VN."}, "notes": ["The spectrum is that of independent particles, without local fields or spin–orbit coupling. The free electrons' damping isn't calculated, but taken as 0.1 eV. The transitions between bands are smeared by 0.1 eV, and their lifetimes, which would smooth peaks and dips, are left out.", "A reflectance is a flat surface's at normal incidence, and the colour is that of its mirror reflection in daylight. They and ε are means over polarisations. The film is free-standing and has that mean ε, and the sunlight is AM1.5G. The sphere is far smaller than the wavelength, and a value for a range is a mean over photon energy. The dip is the lowest clear local minimum from 390 to 750 nm, and its place is only rough.", "The lowest plasmon is taken as the first energy at which ε₁ rises through zero with an ε₂ under 2, or under 5 if that zero is sharp. The strongest peak of energy loss can lie far higher. Over 8 eV ε₁ often grazes zero, so the plasmon can be many eV wide, and another zero could have counted. Its energy hasn't been tested against measurement.", "The remaining notes are on the crystal's structure and ground state.", "r²SCAN puts the magnetic metals Cr, Fe and Co too low in energy beside many of their compounds, so one that has been made can seem unstable, most of all where that element is among its competing phases."], "structure": {"cell": {"a": 3.81, "c": 12.089}, "sites": [["Sr", "2a", 0, 0, 0], ["Co", "2c", 0, 0.5, 0.25], ["Ir", "2d", 0, 0.5, 0.75], ["P", "4e", 0, 0, 0.3551]], "relaxed_in": "r²SCAN", "starting_structure": "a calculated one from the Alexandria database"}, "values": {"unscreened_plasma_energy_of_free_electrons_eV": 4.25, "polarisation_of_plasmon_and_onset": "none, as they are those of the mean ε", "lowest_plasmon_eV": 17.61, "interband_onset_eV": null, "reflectance_percent": {"450 nm": 37, "550 nm": 40, "633 nm": 47, "650 nm": 47}, "permittivity_at_633_nm": {"ε1": 0.69, "ε2": 13}, "dip_in_reflectance": {"wavelength_nm": 480, "reflectance_percent": 34}, "interband_ε2": {"0.5 eV": 19, "0.75 eV": 15, "1 eV": 20, "1.25 eV": 19, "1.5 eV": 17, "2 eV": 12, "3 eV": 9.4, "5 eV": 6.0}, "colour_CIELAB": {"L*": 70, "a*": 5, "b*": 6, "C*": 8}, "sunlight_absorbed_by_an_opaque_piece_percent": 50, "daylight_through_a_10_nm_film_percent": 38, "width_of_hyperbolic_range_eV": 0.0, "absorption_of_a_small_sphere_in_water_um2_per_um3": {"400 to 700 nm": 20, "700 to 1350 nm": 8.4}, "mean_interband_ε2_from_800_to_2500_nm": 18}, "ground_state": {"method": "r²SCAN", "program": "dft", "energy_above_hull_meV_per_atom": 71, "magnetic_order": "none"}, "notes_on_the_results": {"notes": ["The free electrons' plasma energy is 4.25 eV (4.3 across c and 4.2 along c). The mean ε₁ first rises through zero at 1.20 eV, but with an ε₂ of 20 that is too damped to count as a plasmon. The lowest zero that is sharp, or has little loss, is the plasmon at 17.61 eV.", "Up to 8 eV, the mean ε₂ of the transitions between bands has local peaks of 19 at 1.1 eV and 6.5 at 6.2 eV. It is already over 1 at 0.3 eV, the lowest energy that is looked at, so no onset is given. A clear window, in which it stays under 1 just above the plasmon, is looked for only where the plasmon lies under 5 eV.", "At 633 nm, by axis, ε is 2.1 + 16i across c and −2.2 + 5.9i along c. Depending on the polarisation, it reflects 48% across c and 44% along c, a contrast of 4 points.", "Between 0.5 and 5 eV, a small sphere of it in water absorbs with its most prominent peak at 2.16 eV, where its cross-section for each volume is 21 μm² per μm³ and ε is −0.54 + 4.5i for the polarisation that absorbs most. By 5 eV that cross-section has risen further, to 67. The sphere's plasmon needs ε₁ near −3.5 and a small ε₂.", "From 3.94 eV to 5.59 eV, ε₁ is negative for one polarisation and positive for another, and that is the widest of several such stretches. But to count as hyperbolic it has to be larger in size than ε₂ in both, and no such range is 0.05 eV wide. Within that stretch it comes nearest at 4.32 eV, where ε is −3.2 + 8.0i across c and 6.9 + 6.2i along c."]}, "run_times": {"this_property": ["r²SCAN single point with independent-particle optics (5 atoms, 800 k-points, 400-point k-mesh for the optics, 70 bands, k·p interpolation between the k-points): 46 s on 4 vCPUs (AMD EPYC)."]}}